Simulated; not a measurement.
{"formula": "CeNi2Al3", "space_group": "P6/mmm", "property": "surface energy and work function", "of": {"face": "(0 0 0 1)", "terminations": ["CeNi2, with 3 Al at 2.01 Å beneath it as cut", "3 Al, with CeNi2 at 2.01 Å beneath it as cut"]}, "method": {"name": "r²SCAN on a slab", "program": "dft"}, "notes": ["The cut breaks 25.0 Ce–Al (3.31 Å) and 25.0 Ni–Al (2.52 Å) bonds per nm², for the two new faces together.", "The slab's two sides differ, so its energy and stress are their means, and any pair of numbers is in the order of the terminations.", "The slab is bare and stoichiometric. A learned potential (PET-OMat) chose its cut and starting positions, from which r²SCAN relaxed it, with its middle held.", "The remaining notes are on the crystal's structure and ground state.", "r²SCAN leaves the 4f electron of trivalent Ce at the Fermi level, which can make an insulator a metal. A partly filled 4f shell has several states in r²SCAN, and a calculation can end in one that is up to 0.1 eV per atom above the lowest.", "r²SCAN can give a metal moments that are too large, or that the real one lacks, and can choose the wrong order."], "caution": "Some of these results are doubtful; see the notes after them.", "values": {"mean_surface_energy_J_per_m2": null, "work_function_eV": null}, "structure": {"cell": {"a": 5.267, "c": 4.023}, "sites": [["Ce", "1a", 0, 0, 0], ["Ni", "2c", "1/3", "2/3", 0], ["Al", "3g", 0.5, 0, 0.5]], "relaxed_in": "r²SCAN", "starting_structure": "a calculated one from the Materials Project", "slab": {"atoms": 36, "thickness_A": 12.1, "surface_cell": {"a": 5.27, "b": 9.12, "gamma": 90.0}}}, "ground_state": {"method": "r²SCAN", "program": "dft", "energy_above_hull_meV_per_atom": 13, "magnetic_order": "antiferromagnetic"}, "notes_on_the_results": {"notes": ["Those differ slightly, which adds to the error of any difference between the runs, and can by itself fail a check.", "The slab, or the cell that it's set against, may not have kept the crystal's state of spins and orbitals. So its figures are unreliable, and none is given as a value.", "The remaining notes are on the crystal's structure and ground state.", "The crystal lies 13 meV per atom above another structure of this formula, one built by analogy with a form of LaNi₂Al₃, in space group Cmcm."], "on_the_method": {"known_error": "None applies, since it gives no value."}}, "run_times": {"this_property": ["The learned potential PET-OMat, first guess at the structure, which DFT may not use (12 atoms): 12 s on 4 vCPUs (Intel Xeon).", "The learned potential PET-OMat, screening and relaxations of candidate slabs, 3 runs (at most 96 atoms): from 31 s (1 face) to 1.9 min (12 faces) on 16 vCPUs (AMD EPYC), summing to 3.5 min.", "r²SCAN relaxation in a fixed cell, with its SCF unconverged, 2 runs (spin-polarised, cell with vacuum): 6.9 min (24 atoms, 63 k-points) and 12 min (36 atoms, 28 k-points) on 16 vCPUs (Intel Xeon).", "r²SCAN relaxation in a fixed cell (24 atoms, 63 k-points, spin-polarised, cell with vacuum, 6 steps): 93 min on 16 vCPUs (Intel Xeon).", "r²SCAN relaxation in a fixed cell (36 atoms, 28 k-points, spin-polarised, cell with vacuum, 4 steps): 34 min on 32 vCPUs (Intel Xeon).", "r²SCAN single point, with its SCF unconverged, 2 runs (spin-polarised, cell with vacuum): 8.3 min (24 atoms, 154 k-points) and 36 min (36 atoms, 66 k-points) on 16 vCPUs.", "r²SCAN single point, 2 runs (spin-polarised, cell with vacuum): 45 min (24 atoms, 154 k-points) and 1.8 h (36 atoms, 66 k-points) on 32 vCPUs (Intel Xeon).", "r²SCAN single point, 5 runs (spin-polarised): from 25 s (12 atoms, 1,122 k-points) to 11 min (48 atoms, 54 k-points, cell with vacuum) on 16 vCPUs (Intel Xeon), summing to 18 min.", "r²SCAN relaxation in a fixed cell, 2 runs (48 atoms, 24 k-points, spin-polarised, cell with vacuum): 3.7 min (8 steps) and 4.8 min (5 steps) on 16 vCPUs.", "Together these used 149 vCPU-hours.", "These runs were for 4 cuts of its faces together."]}}